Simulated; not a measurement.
{"formula": "NbFe4Al3", "space_group": "P4/mmm", "property": "magnetic moments under pressure", "method": {"name": "r²SCAN, from cells of slightly less and more volume with the shape and atoms relaxed, at 0 K", "program": "dft", "known_error": "In our tests of r²SCAN on three strongly magnetic metals, the net moment's fall with pressure was within 12% of the measured one in two of them, but three times too small in YFe₂, and in 29 crystals whose d ln m/d ln V was 1 or more, another meta-GGA found no magnetic order in half, and typically differed by a factor of two in the rest."}, "notes": ["The remaining notes are on the crystal's structure and ground state.", "r²SCAN puts the magnetic metals Cr, Fe and Co too low in energy beside many of their compounds, so one that has been made can seem unstable, most of all where that element is among its competing phases.", "r²SCAN can give a metal moments that are too large, or that the real one lacks, and can choose the wrong order."], "structure": {"cell": {"a": 4.208, "c": 5.854}, "sites": [["Nb", "1a", 0, 0, 0], ["Fe", "4i", 0, 0.5, 0.2571], ["Al", "1b", 0, 0, 0.5], ["Al", "1c", 0.5, 0.5, 0], ["Al", "1d", 0.5, 0.5, 0.5]], "relaxed_in": "r²SCAN", "starting_structure": "a calculated one from the Alexandria database"}, "values": {"log_moment_slope_with_log_volume": 1.8, "hydrostatic_bulk_modulus_GPa": 135}, "ground_state": {"method": "r²SCAN", "program": "dft", "energy_above_hull_meV_per_atom": 97, "magnetic_order": "antiferromagnetic"}, "notes_on_the_results": {"notes": ["With 2% less and more volume (steps of 0.02 in ln V), and the shape and atoms relaxed, in the same magnetic order, the pressure changes by +2.79 and −2.61 GPa, which is a bulk modulus of 135 GPa. Each 1% of volume changes a by 0.35% and c by 0.31%.", "The integral of the spin density's size, which is 1.16 μB per atom, changes by −3.78% when squeezed and by +3.44% when stretched, so d ln m/d ln V is 1.80."]}, "run_times": {"this_property": ["r²SCAN relaxation in a fixed cell, 7 runs (8 atoms, 864 k-points, spin-polarised): from 12 s (1 step) to 40 s (2 steps) on 16 vCPUs, summing to 2.5 min."]}}